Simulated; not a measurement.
{"formula": "LaPd2In2", "space_group": "P2_1/m", "property": "plasma frequency and Fermi velocity", "method": {"name": "r²SCAN", "program": "The DFT code and BoltzTraP2 26.3.1", "known_error": "In our tests on 28 metals, its plasma frequencies missed the measured ones by 13% in the median and were mostly too high, most of all in the magnets Fe and FeSn, at 1.7 and 2.6 times the measured."}, "notes": ["BoltzTraP2 interpolated the bands from 689 irreducible k-points. The sums over the Fermi surface are at 300 K, without spin–orbit coupling. The plasma frequency is Drude's, unscreened. All electrons are taken to have one mean free path λ, which isn't calculated. Correlations that make electrons heavier are left out."], "caution": "The crystal's structure or ground state is in some doubt; see the notes after the results.", "structure": {"cell": {"a": 4.896, "b": 4.705, "c": 10.039, "beta": 96.64}, "sites": [["La", "2e", 0.2602, 0.25, 0.2614], ["Pd", "2e", 0.1837, 0.25, 0.8726], ["Pd", "2e", 0.6676, 0.25, 0.5011], ["In", "2e", 0.1923, 0.25, 0.612], ["In", "2e", 0.7163, 0.25, 0.9957]], "relaxed_in": "r²SCAN", "starting_structure": "a calculated one from the Alexandria database"}, "values": {"plasma_frequency_eV": 3.73, "rms_fermi_velocity_1e5_m_per_s": 4.9, "resistivity_times_mean_free_path_1e-16_ohm_m2": 18.3, "lowest_plasma_frequency_eV": 2.8, "highest_plasma_frequency_eV": 4.44, "resistivity_times_mean_free_path_along_best_axis_1e-16_ohm_m2": 13.0, "resistivity_times_mean_free_path_along_worst_axis_1e-16_ohm_m2": 32.4}, "ground_state": {"method": "r²SCAN", "program": "dft", "energy_above_hull_meV_per_atom": 28, "magnetic_order": "none"}, "notes_on_the_results": {"notes": ["The plasma frequency is 4.44 eV along b, 3.77 at 2° from the normal to the bc plane and 2.80 at 2° from c, with a root mean square of 3.73. On their own k-mesh, these sums have 0.51 states per eV and atom at the Fermi level.", "The resistivity times λ is 13.0 × 10⁻¹⁶ Ω m² along b, 17.7 at 2° from the normal to the bc plane and 32.4 at 2° from c, with a harmonic mean of 18.3.", "The remaining notes are on the crystal's structure and ground state.", "The crystal's relaxation moved far from the starting structure.", "Learned potentials relaxed some other structures of this formula and put them higher, and DFT didn't calculate them, so one may still be lower."]}, "run_times": {"this_property": ["r²SCAN single point with band energies, 5 runs (10 atoms, 192 k-points): from 12 s (bands at 102 k-points) to 23 s (bands at 320 k-points) on 16 vCPUs (AMD EPYC), summing to 96 s.", "BoltzTraP2, band interpolation and Boltzmann transport, 3 runs (10 atoms, 7 bands): from 5 s (102 irreducible k-points) to 7 s (689 irreducible k-points) on 4 vCPUs (AMD EPYC), summing to 18 s.", "Together these used 27 vCPU-minutes."]}}